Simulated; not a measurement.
{"formula": "LaMnRuSi2", "space_group": "I-4m2", "property": "Bader charges", "method": {"name": "r²SCAN, with Bader's analysis of the density", "program": "our DFT code", "known_error": "In our tests on over 100 crystals, our DFT code's and VASP's mean charges of an element differed by 0.01 e in the median, and by about 0.3 e at most, in perchlorates, where our DFT code's match a calculation with all the electrons."}, "notes": ["A Bader charge is not an oxidation state: in a salt it's usually smaller, and in an alloy it also counts how the atoms share the space.", "Our own script averages the atoms' charges, and gives any maximum of the density on a bond between two like atoms of a non-metal or metalloid to those atoms.", "Electrons between the atoms, as in an electride, count as an atom's unless the density has a maximum there.", "The remaining notes are on the crystal's structure and ground state.", "r²SCAN can give a metal moments that are too large, or that the real one lacks, and can choose the wrong order."], "values": {"mean_charges_e": {"La": 1.51, "Mn": 0.41, "Ru": -0.95, "Si": -0.48}, "mean_basin_volumes_Å3": {"La": 20.6, "Mn": 12.9, "Ru": 20.0, "Si": 17.7}}, "structure": {"cell": {"a": 4.096, "c": 10.58}, "sites": [["La", "2a", 0, 0, 0], ["Mn", "2c", 0, 0.5, 0.25], ["Ru", "2d", 0, 0.5, 0.75], ["Si", "4e", 0, 0, 0.3732]], "relaxed_in": "r²SCAN", "starting_structure": "a calculated one from the Open Quantum Materials Database"}, "ground_state": {"method": "r²SCAN", "program": "our DFT code", "energy_above_hull_meV_per_atom": 14, "magnetic_order": "ferromagnetic"}, "run_times": {"this_property": ["Our DFT code, r²SCAN single point with Bader charges (5 atoms, 1,152 k-points, spin-polarised): 68 s on 4 vCPUs (AMD EPYC)."]}}